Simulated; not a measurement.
{"material": "amorphous Ti₀.₉Zr₀.₁O₂ on monolayer MoS₂", "family": "amorphous insulators on monolayer channels", "design": {"channel": "MoS2", "host": "Ti", "guest": "Zr", "share": 0.1, "nitrogen": 0}, "what": "one periodic stack of amorphous Ti₀.₉Zr₀.₁O₂ and monolayer MoS₂, with two interfaces", "formula": "Mo12Ti34Zr4H8O80S24", "method": "A stack is periodic, with one perfect trigonal prismatic sheet of 12 formula units between the two faces of a film of the insulator. The film was melted and quenched alone by the learned potential PET-MAD, with every mass set to 25 u, and four hydrogens on each face, which extra anions balance (two H₂O in an oxide). Restraints kept it within 21 Å, the anions apart, and each hydrogen on an anion near its face. That potential, with D3's dispersion, laid the sheet on the film and set the stack's height. Then r²SCAN+rVV10 relaxed its atoms for up to about eight steps at Γ, and r²SCAN at one other k-point lined up the sheet and the film's middle by the potentials at their atoms. The insulator's edges are medians over 6 cells of the glass alone, which PET-MAD quenched and r²SCAN relaxed. They are from PBE0 with 1/ε∞ of exact exchange, in one snapshot of PET-MAD's zero-point and 300 K vibrations. The sheet is cut from the 2H crystal, as r²SCAN+rVV10 relaxes that. Its edges are the free sheet's in HSE06, each moved as spin–orbit coupling moves r²SCAN's. The code is our DFT code, but for the crystal, the spin–orbit shifts and the glass's ε∞, which are VASP's.", "check_against_measurements": {"summary": "This method failed its check, against 20 barriers for holes by photoemission on MoS₂ and WS₂ of one or more layers. A change of insulator was 1.31 eV off (root mean square), where 0.5 was allowed and predicting no change gives 1.28. The values were 1.0 eV off, and the worst, one each of TiO₂ and ZnO, 2.5 eV. Three changes of channel on silica were 0.95 eV off, against 0.57. Six conduction edges by internal photoemission were from 0.4 eV too low to 1.4 eV too high. These figures are from before hydrogen was tethered to the anions in the melt. The channel's gap, which the barrier for electrons subtracts, is unchecked, as are the density, the permittivity and the bonds.", "properties": {}}, "caveats": ["The barriers rest on the dipoles of the film's faces, which the potential and the assumed amount of hydrogen set, and the standard errors leave that out. The potential feels no long-range field, and nothing keeps a film unpolarised. So a stack's barriers are for the film's middle, between faces whose own can differ by 2 eV. An insulator that is grown on a sheet may meet it quite differently, and its screening of the sheet's gap isn't included.", "A stack has a gap if r²SCAN gives it over 0.3 eV at its one k-point. The others are averaged in, and the mean is unsound if they are the majority.", "By our own rule, a cell is partly crystallised if its cations' strongest Bragg peak is over half a perfect crystal's. Glassy ones have 0.15 to 0.4 of it, and some lie between.", "The hybrid's gaps of these glasses can miss those of real films by about 2 eV either way. Silica's is 9.9 eV against a measured 8.9 (Afanas'ev and Stesmans, 2000).", "The quick quench leaves defects in some films, such as molecules of water, or silicon with under four anions."], "against_photoemission": "This very pair wasn't compared. In the check's TiO₂ on monolayer MoS₂, the barrier for holes is within 0.1 eV of one group's measured value. In the check's TiO₂ on multilayer MoS₂, the barrier for holes is 2.49 eV above one group's measured value. Those two groups' measurements conflict by about 2.5 eV, once the calculated change with thickness is allowed for. This design may miss by another amount.", "this_stack": {"electron_barrier_ev": 0.346, "hole_barrier_ev": 2.401, "r2scan_gap_at_one_k_point_ev": 1.441}, "mean_of_all_stacks": {"electron_barrier_ev": 0.521, "hole_barrier_ev": 2.227, "percent_with_a_gap": 100.0}, "partly_crystallised": false, "strongest_bragg_peak_of_the_cations": 0.252, "closest_pair_across_without_hydrogen": {"atoms": "S–O", "angstrom": 2.95}, "hydrogens_on_no_anion": 0, "oxygens_with_two_or_more_hydrogens": 1, "quench_ps": 14.7, "structure_from_learned_potential": {"lattice_angstrom": [[11.0, 0.0, 0.0], [-5.5, 9.526, 0.0], [0.0, 0.0, 21.151]], "sites_fractional": [["Mo", 0.1738, 0.6573, 0.0736], ["S", 0.8411, 0.3246, 0.9989], ["S", 0.8406, 0.3235, 0.1456], ["Mo", 0.3405, 0.9912, 0.0727], ["S", 0.0088, 0.6589, 0.9998], ["S", 0.0072, 0.6588, 0.1463], ["Mo", 0.1743, 0.1574, 0.0714], ["S", 0.8403, 0.8232, 0.9998], ["S", 0.8413, 0.825, 0.1467], ["Mo", 0.34, 0.4897, 0.0729], ["S", 0.0064, 0.1569, 0.9981], ["S", 0.009, 0.1588, 0.1451], ["Mo", 0.5068, 0.8232, 0.0754], ["S", 0.174, 0.4918, 0.999], ["S", 0.1719, 0.4882, 0.146], ["Mo", 0.5081, 0.3246, 0.0711], ["S", 0.1734, 0.9894, 0.9985], ["S", 0.1743, 0.9925, 0.146], ["Mo", 0.6742, 0.6569, 0.0735], ["S", 0.341, 0.3253, 0.998], ["S", 0.3426, 0.3233, 0.1445], ["Mo", 0.841, 0.9908, 0.0729], ["S", 0.5067, 0.6577, 0.0009], ["S", 0.5066, 0.6553, 0.1477], ["Mo", 0.6737, 0.1577, 0.0723], ["S", 0.3432, 0.8235, 0.0019], ["S", 0.3395, 0.8255, 0.1476], ["Mo", 0.8409, 0.491, 0.0726], ["S", 0.5072, 0.1567, 0.9982], ["S", 0.5073, 0.159, 0.1454], ["Mo", 0.0076, 0.8247, 0.073], ["S", 0.6754, 0.4928, 0.9985], ["S", 0.6731, 0.4892, 0.146], ["Mo", 0.0068, 0.3235, 0.0718], ["S", 0.6708, 0.9866, 0.0009], ["S", 0.6749, 0.9933, 0.1469], ["Ti", 0.1478, 0.7656, 0.8084], ["Ti", 0.9472, 0.9384, 0.7821], ["O", 0.6254, 0.8058, 0.4888], ["O", 0.8433, 0.0373, 0.2733], ["Ti", 0.9846, 0.8644, 0.5765], ["O", 0.8427, 0.3332, 0.6305], ["O", 0.6337, 0.8061, 0.6178], ["Zr", 0.8296, 0.1061, 0.3556], ["Ti", 0.7018, 0.7494, 0.6882], ["O", 0.5981, 0.5904, 0.4234], ["O", 0.2941, 0.1343, 0.7076], ["O", 0.1306, 0.7662, 0.344], ["O", 0.3094, 0.9197, 0.769], ["O", 0.2507, 0.2005, 0.8396], ["O", 0.47, 0.0458, 0.668], ["O", 0.0713, 0.7121, 0.7157], ["O", 0.6776, 0.1612, 0.7427], ["Ti", 0.0422, 0.8671, 0.356], ["Ti", 0.0042, 0.1402, 0.4731], ["O", 0.3466, 0.4031, 0.3766], ["Zr", 0.3157, 0.5904, 0.7056], ["O", 0.8756, 0.8774, 0.6432], ["O", 0.8563, 0.7763, 0.3704], ["O", 0.4768, 0.1547, 0.8047], ["O", 0.5637, 0.2303, 0.5862], ["Ti", 0.4996, 0.9924, 0.761], ["O", 0.7638, 0.3257, 0.8495], ["O", 0.2797, 0.6516, 0.2778], ["O", 0.5953, 0.4459, 0.8127], ["O", 0.3696, 0.922, 0.4229], ["O", 0.6048, 0.3329, 0.6921], ["Zr", 0.1612, 0.2, 0.6611], ["O", 0.6317, 0.3009, 0.4118], ["Ti", 0.4715, 0.8827, 0.6269], ["Ti", 0.7446, 0.382, 0.3296], ["O", 0.4451, 0.8381, 0.5341], ["Ti", 0.3466, 0.561, 0.4103], ["O", 0.2531, 0.8103, 0.8802], ["O", 0.06, 0.1194, 0.7521], ["O", 0.0976, 0.9118, 0.8079], ["O", 0.9446, 0.5806, 0.4352], ["Ti", 0.8223, 0.014, 0.5982], ["O", 0.8328, 0.9865, 0.4257], ["O", 0.8412, 0.7223, 0.5069], ["Ti", 0.2074, 0.1911, 0.3412], ["O", 0.1807, 0.5569, 0.3965], ["O", 0.128, 0.973, 0.426], ["O", 0.0373, 0.3364, 0.8292], ["O", 0.3663, 0.2705, 0.6084], ["O", 0.1866, 0.3473, 0.5936], ["Ti", 0.9968, 0.442, 0.4293], ["O", 0.002, 0.6061, 0.8482], ["Ti", 0.9041, 0.5811, 0.5186], ["O", 0.8428, 0.37, 0.5005], ["Ti", 0.9362, 0.4342, 0.8181], ["Ti", 0.6408, 0.3182, 0.7818], ["O", 0.279, 0.8536, 0.6219], ["Ti", 0.2823, 0.0817, 0.7878], ["O", 0.5217, 0.622, 0.7328], ["O", 0.3425, 0.0562, 0.5312], ["Ti", 0.5171, 0.3994, 0.3966], ["O", 0.2234, 0.6293, 0.7839], ["O", 0.8754, 0.1514, 0.5343], ["O", 0.5423, 0.9295, 0.8315], ["O", 0.1034, 0.0167, 0.3032], ["O", 0.4448, 0.7463, 0.3897], ["Ti", 0.2994, 0.7741, 0.3408], ["O", 0.1451, 0.0137, 0.614], ["O", 0.3824, 0.1891, 0.359], ["Ti", 0.2358, 0.9286, 0.4758], ["O", 0.7482, 0.9006, 0.7536], ["O", 0.9447, 0.6701, 0.6157], ["O", 0.9411, 0.9801, 0.5339], ["Ti", 0.3496, 0.0825, 0.6174], ["Ti", 0.1813, 0.3054, 0.8052], ["O", 0.7143, 0.4686, 0.5494], ["Ti", 0.697, 0.9041, 0.8367], ["O", 0.8923, 0.4994, 0.2789], ["O", 0.243, 0.3762, 0.7219], ["Ti", 0.5846, 0.4184, 0.6137], ["O", 0.7856, 0.1057, 0.8745], ["O", 0.3701, 0.6685, 0.617], ["O", 0.1254, 0.5304, 0.6624], ["O", 0.0623, 0.5589, 0.5494], ["O", 0.6668, 0.0411, 0.6187], ["Ti", 0.3344, 0.352, 0.5308], ["O", 0.2175, 0.2838, 0.2692], ["O", 0.7048, 0.5894, 0.6613], ["Ti", 0.1244, 0.6806, 0.6235], ["Ti", 0.8826, 0.6218, 0.705], ["O", 0.3942, 0.9445, 0.2988], ["O", 0.6343, 0.4592, 0.3268], ["Ti", 0.5438, 0.9241, 0.4588], ["O", 0.6317, 0.2141, 0.2918], ["O", 0.8867, 0.9529, 0.8563], ["O", 0.5022, 0.5243, 0.5819], ["O", 0.616, 0.7213, 0.8608], ["O", 0.8455, 0.7405, 0.7511], ["O", 0.6235, 0.033, 0.3775], ["O", 0.9557, 0.1543, 0.6448], ["O", 0.097, 0.799, 0.5272], ["O", 0.8467, 0.4587, 0.7472], ["O", 0.4726, 0.338, 0.4861], ["O", 0.6163, 0.0982, 0.4929], ["Ti", 0.4953, 0.6805, 0.5518], ["O", 0.4595, 0.8252, 0.7115], ["Ti", 0.4937, 0.0955, 0.3466], ["O", 0.8813, 0.3191, 0.3691], ["Ti", 0.7526, 0.7595, 0.4424], ["O", 0.3382, 0.4776, 0.8339], ["Ti", 0.522, 0.5603, 0.8151], ["Ti", 0.6737, 0.2071, 0.6566], ["O", 0.1881, 0.202, 0.4939], ["O", 0.0518, 0.1883, 0.3833], ["O", 0.3546, 0.5343, 0.4955], ["O", 0.0572, 0.3427, 0.4786], ["Ti", 0.6469, 0.2774, 0.5003], ["Zr", 0.0038, 0.3528, 0.577], ["H", 0.1847, 0.5839, 0.2657], ["H", 0.8937, 0.5756, 0.256], ["H", 0.2742, 0.3847, 0.2709], ["H", 0.9166, 0.0182, 0.2611], ["H", 0.354, 0.8665, 0.8758], ["H", 0.7512, 0.1722, 0.8665], ["H", 0.2604, 0.6125, 0.8226], ["H", 0.8873, 0.1622, 0.8715]]}, "structure_after_r2scan": {"lattice_angstrom": [[11.0, 0.0, 0.0], [-5.5, 9.526, 0.0], [0.0, 0.0, 21.151]], "sites_fractional": [["Mo", 0.1992, 0.609, 0.0709], ["S", 0.8668, 0.2771, 0.998], ["S", 0.8638, 0.2748, 0.1452], ["Mo", 0.3655, 0.9418, 0.0703], ["S", 0.0326, 0.6088, 0.9972], ["S", 0.0333, 0.6102, 0.1444], ["Mo", 0.1989, 0.1088, 0.0713], ["S", 0.8647, 0.7744, 0.9969], ["S", 0.8659, 0.7752, 0.1449], ["Mo", 0.365, 0.4408, 0.0718], ["S", 0.0322, 0.1094, 0.9973], ["S", 0.0317, 0.1077, 0.1449], ["Mo", 0.5316, 0.7735, 0.0713], ["S", 0.1985, 0.441, 0.9976], ["S", 0.1984, 0.4431, 0.1452], ["Mo", 0.5324, 0.2749, 0.0704], ["S", 0.1986, 0.9437, 0.9971], ["S", 0.1995, 0.9419, 0.1447], ["Mo", 0.6984, 0.6078, 0.0714], ["S", 0.3653, 0.2754, 0.9971], ["S", 0.3669, 0.2741, 0.1449], ["Mo", 0.8651, 0.9412, 0.0707], ["S", 0.5307, 0.6055, 0.9979], ["S", 0.5319, 0.6076, 0.1457], ["Mo", 0.6985, 0.108, 0.0703], ["S", 0.3667, 0.7741, 0.9974], ["S", 0.3656, 0.776, 0.1448], ["Mo", 0.8655, 0.4425, 0.0714], ["S", 0.5324, 0.1084, 0.996], ["S", 0.5319, 0.1077, 0.144], ["Mo", 0.0325, 0.776, 0.0705], ["S", 0.6994, 0.4427, 0.9969], ["S", 0.6977, 0.4406, 0.1449], ["Mo", 0.0316, 0.2752, 0.0718], ["S", 0.6972, 0.9389, 0.9969], ["S", 0.6977, 0.9409, 0.1441], ["Ti", 0.139, 0.7782, 0.8103], ["Ti", 0.9368, 0.9513, 0.7828], ["O", 0.628, 0.8234, 0.4939], ["O", 0.841, 0.0685, 0.2705], ["Ti", 0.9749, 0.8786, 0.5763], ["O", 0.8332, 0.3459, 0.6317], ["O", 0.6213, 0.8178, 0.6203], ["Zr", 0.8257, 0.1299, 0.3534], ["Ti", 0.6889, 0.7595, 0.6894], ["O", 0.6067, 0.6062, 0.4269], ["O", 0.2853, 0.1451, 0.7065], ["O", 0.1277, 0.7777, 0.3389], ["O", 0.2988, 0.9321, 0.7696], ["O", 0.242, 0.2163, 0.8378], ["O", 0.4618, 0.058, 0.6692], ["O", 0.0639, 0.7285, 0.7149], ["O", 0.6687, 0.1742, 0.7441], ["Ti", 0.0417, 0.8821, 0.3561], ["Ti", 0.9944, 0.156, 0.4722], ["O", 0.3442, 0.4196, 0.3787], ["Zr", 0.3053, 0.6039, 0.7055], ["O", 0.8644, 0.8884, 0.6418], ["O", 0.8564, 0.8007, 0.3714], ["O", 0.4659, 0.1662, 0.8047], ["O", 0.5527, 0.2422, 0.5877], ["Ti", 0.4895, 0.0046, 0.7624], ["O", 0.7527, 0.3415, 0.8506], ["O", 0.3089, 0.647, 0.3051], ["O", 0.5835, 0.4595, 0.8123], ["O", 0.3603, 0.9261, 0.4229], ["O", 0.5924, 0.3435, 0.6933], ["Zr", 0.1529, 0.2131, 0.6604], ["O", 0.6272, 0.3185, 0.4103], ["Ti", 0.4655, 0.8952, 0.6273], ["Ti", 0.7414, 0.4053, 0.3283], ["O", 0.4432, 0.8549, 0.5338], ["Ti", 0.3327, 0.5797, 0.4041], ["O", 0.2456, 0.8167, 0.8809], ["O", 0.0509, 0.1304, 0.7512], ["O", 0.0885, 0.925, 0.8088], ["O", 0.9288, 0.5953, 0.4363], ["Ti", 0.8123, 0.0254, 0.5979], ["O", 0.8187, 0.007, 0.4255], ["O", 0.8378, 0.7392, 0.5089], ["Ti", 0.2082, 0.2134, 0.3415], ["O", 0.1718, 0.5862, 0.4085], ["O", 0.1233, 0.9738, 0.4293], ["O", 0.0229, 0.3464, 0.8276], ["O", 0.3567, 0.2837, 0.6077], ["O", 0.176, 0.3569, 0.5911], ["Ti", 0.9846, 0.4595, 0.4323], ["O", 0.9878, 0.6211, 0.8472], ["Ti", 0.891, 0.5917, 0.5211], ["O", 0.8303, 0.3832, 0.5015], ["Ti", 0.9243, 0.4479, 0.8184], ["Ti", 0.6297, 0.3313, 0.7833], ["O", 0.274, 0.8686, 0.6211], ["Ti", 0.2708, 0.0936, 0.7877], ["O", 0.5095, 0.6326, 0.733], ["O", 0.3334, 0.0691, 0.5312], ["Ti", 0.5145, 0.4178, 0.398], ["O", 0.21, 0.6412, 0.783], ["O", 0.8623, 0.1625, 0.5345], ["O", 0.5317, 0.9395, 0.8319], ["O", 0.1071, 0.0347, 0.3065], ["O", 0.4512, 0.7677, 0.399], ["Ti", 0.3008, 0.8011, 0.3462], ["O", 0.1361, 0.028, 0.6133], ["O", 0.3792, 0.2071, 0.3595], ["Ti", 0.231, 0.9323, 0.4795], ["O", 0.7374, 0.9115, 0.7556], ["O", 0.9331, 0.6801, 0.6163], ["O", 0.9359, 0.9965, 0.5323], ["Ti", 0.3416, 0.0947, 0.6185], ["Ti", 0.1698, 0.3191, 0.8043], ["O", 0.7032, 0.4829, 0.5519], ["Ti", 0.6881, 0.9157, 0.8391], ["O", 0.8878, 0.5186, 0.2778], ["O", 0.2312, 0.3888, 0.7207], ["Ti", 0.5715, 0.4288, 0.6152], ["O", 0.7737, 0.1183, 0.8732], ["O", 0.3593, 0.6801, 0.6159], ["O", 0.1163, 0.5444, 0.661], ["O", 0.049, 0.5679, 0.5492], ["O", 0.6582, 0.0547, 0.6198], ["Ti", 0.3248, 0.3656, 0.5288], ["O", 0.2233, 0.3032, 0.2683], ["O", 0.6936, 0.6008, 0.6633], ["Ti", 0.1159, 0.6957, 0.6223], ["Ti", 0.8752, 0.6358, 0.7053], ["O", 0.3928, 0.9606, 0.2998], ["O", 0.6273, 0.4772, 0.3261], ["Ti", 0.5484, 0.9365, 0.459], ["O", 0.6296, 0.2347, 0.291], ["O", 0.8783, 0.9669, 0.8573], ["O", 0.4912, 0.5367, 0.5828], ["O", 0.6044, 0.7323, 0.8615], ["O", 0.8379, 0.7559, 0.7504], ["O", 0.6174, 0.0521, 0.3779], ["O", 0.946, 0.1654, 0.6444], ["O", 0.0896, 0.807, 0.5318], ["O", 0.8348, 0.47, 0.7472], ["O", 0.4683, 0.3497, 0.4869], ["O", 0.6022, 0.1139, 0.4917], ["Ti", 0.4817, 0.6888, 0.5506], ["O", 0.4488, 0.8363, 0.7117], ["Ti", 0.4953, 0.1188, 0.3459], ["O", 0.8783, 0.341, 0.3689], ["Ti", 0.7519, 0.7785, 0.4439], ["O", 0.3244, 0.4937, 0.8318], ["Ti", 0.5091, 0.5729, 0.8159], ["Ti", 0.6643, 0.2204, 0.6586], ["O", 0.1818, 0.2179, 0.4895], ["O", 0.044, 0.2015, 0.3817], ["O", 0.3522, 0.5478, 0.4919], ["O", 0.0429, 0.3529, 0.4785], ["Ti", 0.6318, 0.2894, 0.5005], ["Zr", 0.9911, 0.3628, 0.5775], ["H", 0.2236, 0.5887, 0.2812], ["H", 0.9017, 0.5987, 0.2537], ["H", 0.3028, 0.3963, 0.2623], ["H", 0.9112, 0.053, 0.2506], ["H", 0.3476, 0.8705, 0.8792], ["H", 0.7337, 0.1802, 0.8678], ["H", 0.246, 0.6206, 0.8212], ["H", 0.8748, 0.1795, 0.8684]]}, "definitions": "The barrier for holes is the channel's valence edge less the insulator's, and that for electrons is the insulator's conduction edge less the channel's. By our own rule, the glass's valence edge passes over one filled level for every 20 anions, which in oxides usually puts it 0.2 to 0.7 eV under the highest, and with nitrogen can put it further. Its conduction edge passes over up to as many empty levels that are spread over fewer than ten atoms.", "run_times": ["r²SCAN and HSE06 on the channel in our DFT code, 2 runs (3 to 12 atoms): 8 to 30 s each on 16 vCPUs (AMD EPYC, Intel Xeon).", "melt, quench and vibrations of the glass with PET-MAD, 6 runs (102 atoms): 1,871 to 3,181 s each on 4 vCPUs (AMD EPYC).", "r²SCAN relaxation of the glass in our DFT code, 6 runs (102 atoms): 281 to 571 s each on 16 vCPUs (AMD EPYC, Intel Xeon).", "levels of the glass in our DFT code, once with HSE06 and twice with dielectric-dependent PBE0, 6 runs (102 atoms): 290 to 470 s each on 16 vCPUs (AMD EPYC, Intel Xeon).", "melt and quench of the film with PET-MAD, 16 runs (126 atoms): 878 to 4,429 s each on 4 vCPUs (AMD EPYC, Intel Xeon).", "relaxation of the sheet on the film with PET-MAD and D3, 16 runs (162 atoms): 410 to 1,611 s each on 4 vCPUs (AMD EPYC, Intel Xeon).", "r²SCAN+rVV10 relaxation of the stack in our DFT code, 15 runs (162 atoms): 62 to 128 s each on 16 vCPUs (AMD EPYC, Intel Xeon).", "r²SCAN+rVV10 relaxation of the stack in our DFT code, with no result as it stopped with an error, 2 runs: 146 to 153 s each on 16 vCPUs (AMD EPYC)."]}